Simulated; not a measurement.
{"formula": "Cu2CoSnSe4", "space_group": "I-42m", "property": "electric field gradients and quadrupole couplings", "method": {"name": "r²SCAN", "program": "dft", "known_error": "In our tests on 74 crystals, none a known magnet or with a U, 83 quadrupole couplings lay typically 10% from the measured ones, but small ones can be far off, and in four salts with nearly degenerate d orbitals Fe's Mössbauer splittings were mostly 1.6 to 3 times too large."}, "notes": ["The gradients are for atoms at rest. Vzz is the tensor's principal value of largest size. A coupling is the size of eQVzz/h, for the isotope's tabulated quadrupole moment Q (Stone, IAEA, INDC(NDS)-0833, 2021).", "Spin–orbit coupling is left out, which can move the gradients at and beside Sn. In our tests it moved some heavy elements' by next to nothing, and Bi's in Bi₂Se₃ by over half.", "The gradients are those of the magnetic state, whose order, uneven filling of the orbitals or slight distortion can give a site a gradient or an asymmetry that the structure's symmetry forbids. Where it makes a site's atoms differ, the largest is given. An NQR line leaves out the hyperfine field of that order, which would split it.", "The remaining notes are on the crystal's structure and ground state.", "r²SCAN can choose the wrong magnetic order, or give one to a crystal that really has none."], "caution": "The crystal's structure or ground state is in some doubt; see the notes after the results.", "structure": {"cell": {"a": 5.666, "c": 11.282}, "sites": [["Cu", "4d", 0, 0.5, 0.25], ["Co", "2a", 0, 0, 0], ["Sn", "2b", 0, 0, 0.5], ["Se", "8i", 0.2359, 0.2359, 0.1328]], "relaxed_in": "r²SCAN", "starting_structure": "a measured one from the Crystallography Open Database"}, "values": {"sites": {"Cu": {"Vzz_1e21_V_per_m2": -0.99, "asymmetry": 0.06, "Vzz_axis": "along c", "isotope": "63Cu", "quadrupole_coupling_size_MHz": 5.28, "highest_NQR_line_MHz": 2.64}, "Co": {"Vzz_1e21_V_per_m2": 1.19, "asymmetry": 0.04, "isotope": "59Co", "quadrupole_coupling_size_MHz": 12.0, "highest_NQR_line_MHz": 2.58}, "Sn": {"Vzz_1e21_V_per_m2": 1.49, "asymmetry": 0.06}, "Se": {"Vzz_1e21_V_per_m2": 25.4, "asymmetry": 0.18}}}, "ground_state": {"method": "r²SCAN", "program": "dft", "energy_above_hull_meV_per_atom": 0, "magnetic_order": "antiferromagnetic"}, "notes_on_the_results": {"notes": ["By Löwdin's projections, Cu's d orbitals hold 9.79 electrons, and dxy + dx²−y² − (dxz + dyz)/2 − dz² is −0.03, with z along the axis of Vzz. These counts move charge from anions to cations, so they compare only between sites with like neighbours, and to about 0.03 electron. A positive imbalance makes Vzz more positive, but uneven p orbitals, which aren't counted, often outweigh it.", "The remaining notes are on the crystal's structure and ground state.", "Without a U, the gap in r²SCAN of a compound with moments on an open d shell can be several times too narrow."]}, "run_times": {"this_property": ["r²SCAN single point with electric field gradients (16 atoms, 128 k-points, spin-polarised): 1.9 min on 16 vCPUs (AMD EPYC).", "r²SCAN single point (16 atoms, 128 k-points, spin-polarised): 51 s on 16 vCPUs (AMD EPYC).", "Together these used 44 vCPU-minutes."]}}